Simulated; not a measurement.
{"formula": "Mg2Ni4C", "space_group": "I4_1/amd", "property": "band gap", "method": {"name": "HSE06, without phonons or spin–orbit coupling", "program": "dft", "known_error": "In our tests HSE06 closed several narrow gaps, of up to 0.3 eV, and an optical one of 0.75 eV. A zero can also be false where the real crystal has a lower symmetry."}, "values": {"band_gap_eV": 0.0}, "structure": {"origin_choice": 2, "cell": {"a": 3.8, "c": 22.467}, "sites": [["Mg", "8e", 0, 0.25, 0.2952], ["Ni", "8e", 0, 0.25, 0.1229], ["Ni", "8e", 0, 0.25, 0.7919], ["C", "4a", 0, 0.75, 0.125]], "relaxed_in": "r²SCAN", "starting_structure": "a calculated one, made by putting other elements into a structure from the Materials Project or the Crystallography Open Database and relaxing it with the learned potential PET-OMat"}, "ground_state": {"method": "r²SCAN", "program": "dft", "energy_above_hull_meV_per_atom": 40, "band_gap_eV": 0.0, "magnetic_order": "none"}, "run_times": {"this_property": ["HSE06 single point with band energies (14 atoms, 147 k-points, bands at 11 k-points): 47 s on 16 vCPUs (Intel Xeon)."]}}